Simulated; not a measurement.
{"formula": "AcWO4F", "space_group": "C2/m", "property": "Bader charges", "method": {"name": "r²SCAN, with Bader's analysis of the density", "program": "our DFT code", "known_error": "In our tests on over 100 crystals, our DFT code's and VASP's mean charges of an element differed by 0.01 e in the median, and by about 0.3 e at most, in perchlorates, where our DFT code's match a calculation with all the electrons."}, "notes": ["Sites are numbered by element in the order of the structure's list, and are given only where an element's atoms differ by 0.05 e or more.", "A Bader charge is not an oxidation state: in a salt it's usually smaller, and in an alloy it also counts how the atoms share the space.", "Our own script averages the atoms' charges, and gives any maximum of the density on a bond between two like atoms of a non-metal or metalloid to those atoms.", "The values leave out spin–orbit coupling.", "The remaining notes are on the crystal's structure and ground state.", "In a wide-gap oxide of Ti, V, Nb, Ta, Mo or W, the gap in r²SCAN is typically 0 to 15% below the measured edge of absorption, by our tests."], "values": {"mean_charges_e": {"Ac": 2.46, "W": 2.96, "O": -1.15, "F": -0.82}, "charges_of_unlike_sites_e": {"O1": -1.12, "O2": -1.12, "O3": -1.18}, "mean_basin_volumes_Å3": {"Ac": 21.6, "W": 12.0, "O": 19.0, "F": 18.6}}, "structure": {"cell": {"a": 10.264, "b": 7.9, "c": 7.334, "beta": 107.5}, "sites": [["Ac", "4i", 0.2069, 0, 0.1184], ["W", "4i", 0.3515, 0, 0.7297], ["O", "4i", 0.2711, 0, 0.4808], ["O", "4i", 0.4695, 0, 0.2215], ["O", "8j", 0.2008, 0.3228, 0.1565], ["F", "4i", 0.0157, 0, 0.8267]], "relaxed_in": "r²SCAN", "starting_structure": "a calculated one from the Alexandria database"}, "ground_state": {"method": "r²SCAN", "program": "our DFT code", "energy_above_hull_meV_per_atom": 49, "magnetic_order": "none"}, "notes_on_the_results": {"notes": ["The basins leave out 10% of the cell, where the density is under 0.001 electrons per bohr³."]}, "run_times": {"this_property": ["Our DFT code, r²SCAN single point with Bader charges (14 atoms, 144 k-points): 58 s on 4 vCPUs (Intel Xeon)."]}}